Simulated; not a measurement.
{"material": "amorphous SiO₂/largely crystalline HfO₂ with an oxide layer of 75% Ce and 25% Eu", "family": "dipole layers between amorphous silica and largely crystalline hafnia", "design": {"dopant": "Eu", "codopant": "Ce", "share": 75}, "added_cations_1e14_per_cm2": {"Ce": 5.44, "Eu": 1.81}, "method": "Learned potentials made this structure. NEP89 quenched the two films, and PET-MAD relaxed them, and then, with every mass set to 25 u, melted the middle of the stack at 5000 K, held it at 3200 K for 4.5 ps, cooled it to 1400 K in 9 ps and then to 100 K, and relaxed it. r²SCAN in VASP at 420 eV (PAW, Γ point, dipole correction) then relaxed it for up to 12 steps, towards 0.12 eV/Å. Atoms tagged 0 stayed where the potentials put them, and those tagged 2 moved as one body. A threshold shift is the vacuum step of a blank, which is the same stack with a layer of HfO₂, less this stack's. The learned potential is poor for open 4f shells, so it melted Y in place of Eu, and only the DFT relaxation tells the two apart. There Eu is trivalent, with its 4f electrons held in the core, so their levels are left out of the gap. Our DFT code has no PAW file of Eu, Gd or Yb with 4f in the core, so VASP calculated these cells. The undoped ones are our DFT code's.", "check_against_measurements": "This method missed its check: for six elements, differences between mean shifts were 0.32 V off, where 0.25 was allowed and predicting no change gives 0.44. That supports a large change's direction, and not its size. The other quantities are unchecked. No measured shift was compared for Ce. No measured shift was compared for Eu.", "limits": "There is no silicon channel, gate metal or fixed charge, and the layer was put at the interface by hand. The potentials have no explicit long-range electrostatics. PET-MAD's energies favour large dipoles more than r²SCAN's do, so it probably exaggerates differences between layers. The slab's free faces can set its gap. The melt's height is fixed by an assumed volume for each oxide, which the added thickness mostly repeats.", "note": "This is one small glass. Its step scatters from glass to glass by 0.6 to 1.2 V, depending on the layer, so only the mean of many is a prediction. A state's shares are of its weight inside VASP's PAW spheres, and another division would give other shares.", "zero_of_the_shifts": "The blank only adds HfO₂ to HfO₂, which should shift nothing, yet its vacuum step lies 0.26 ± 0.05 V from that of the stack with no layer, for an unknown cause. So the zero of these shifts is unsure by about that much, and those from the blank were mostly more negative than the measured ones.", "threshold_shift_of_all_cells_V": {"mean": -0.483, "standard_error": 0.062, "cells": 123, "mean_from_the_stack_with_no_layer": -0.203}, "r2SCAN": {"vacuum_step_hafnia_less_silica_eV": -0.571, "slab_gap_eV": 0.809, "highest_filled_state_shares": {"O": 0.93, "Si": 0.0, "Hf": 0.07, "Eu": 0.0, "Ce": 0.0}, "lowest_empty_state_shares": {"O": 0.02, "Si": 0.0, "Hf": 0.0, "Eu": 0.0, "Ce": 0.98}, "threshold_shift_V": -0.395, "largest_force_left_eV_per_angstrom": 0.271, "dopants": {"Ce": {"effective_coordination_number": 4.5, "oxygen_bond_angstrom": 2.198, "share_of_its_oxygens_on_Si": 0.6, "share_of_its_oxygens_on_Hf": 0.36}, "Eu": {"effective_coordination_number": 6.28, "oxygen_bond_angstrom": 2.314, "share_of_its_oxygens_on_Si": 0.23, "share_of_its_oxygens_on_Hf": 0.92}}, "Si_O_Si_bridges": 38, "oxygens_on_one_Si": 20, "O_O_bonds": 0}, "HSE06_on_that_structure": {"slab_gap_eV": 2.225}, "structure_from_the_learned_potentials": {"cell_angstrom": [10.5, 10.5, 30.0], "elements": "O Si Si Si O O O Si O O O O O O O Si O O Si Si O O Si O O Si O O Si O Si O Si O Si O O O Si O O O O O Si Si O O O Si O O O O Si O O Si O O O O O Si O Si O Si Si Si O O O O Hf O O O Hf Hf O Hf O Hf Hf O O Hf O O O O Hf O O O O Hf Hf O O O Hf O O Hf O O O O Hf O Hf Hf O O Hf Hf Hf O O O O O O O O O Hf O O Hf Hf Hf Hf O O O O Hf O O O O Eu O O O O Ce Ce O O Ce O Ce Eu O O Ce O O Ce O O O O", "tags": "00010101100101010011101101110001011110000001000010010101011110101100010112121211111222221212111212222222112122211212121121221211112122121122211111111111111111111111111", "positions_angstrom": [[7.743, 0.365, 5.778], [9.655, 6.299, 8.397], [7.18, 1.645, 6.653], [6.654, 1.239, 14.164], [1.966, 5.513, 5.98], [2.733, 3.906, 9.919], [10.245, 7.582, 7.612], [2.708, 9.133, 10.446], [2.187, 0.116, 11.074], [6.762, 8.245, 5.584], [7.498, 1.3, 8.231], [0.748, 2.506, 10.986], [8.402, 5.485, 7.746], [5.452, 7.099, 12.279], [0.429, 5.288, 8.318], [1.268, 10.352, 15.03], [3.124, 0.401, 7.004], [3.268, 7.054, 7.742], [2.015, 6.428, 12.004], [1.944, 3.579, 11.29], [7.288, 2.507, 15.024], [9.973, 4.476, 6.026], [4.904, 5.822, 11.415], [3.425, 5.664, 12.075], [5.882, 6.712, 7.571], [0.037, 7.558, 13.894], [1.34, 0.88, 13.79], [7.316, 10.438, 10.327], [1.796, 0.036, 7.874], [5.55, 1.588, 6.454], [4.544, 6.226, 8.329], [2.016, 7.74, 11.022], [3.195, 3.532, 8.421], [9.248, 6.632, 9.912], [4.416, 2.606, 17.324], [6.588, 5.206, 14.787], [5.683, 1.804, 12.942], [1.057, 1.199, 8.769], [6.973, 10.341, 8.78], [4.412, 6.795, 5.444], [4.245, 4.676, 7.947], [9.366, 8.758, 5.592], [4.045, 2.17, 8.53], [5.832, 4.53, 11.431], [7.913, 9.271, 6.173], [8.308, 4.665, 6.349], [7.144, 5.593, 5.545], [2.264, 9.379, 8.92], [2.883, 2.895, 12.396], [2.872, 6.86, 6.165], [5.365, 10.351, 8.422], [4.708, 6.367, 9.903], [7.734, 9.245, 7.821], [4.318, 8.957, 10.62], [6.051, 6.814, 5.959], [8.024, 0.752, 13.408], [7.751, 3.126, 6.323], [5.059, 8.695, 12.078], [10.071, 0.127, 10.893], [5.052, 7.937, 15.655], [3.954, 9.402, 13.013], [1.903, 3.441, 7.409], [9.878, 6.649, 15.044], [0.908, 4.65, 6.886], [1.105, 5.051, 11.606], [6.646, 3.874, 15.679], [0.64, 10.018, 6.903], [0.274, 8.526, 6.412], [4.538, 0.976, 7.572], [0.837, 0.977, 10.418], [1.712, 7.989, 5.774], [0.318, 9.043, 14.59], [0.614, 0.734, 20.985], [2.018, 5.907, 22.735], [9.842, 2.387, 20.404], [9.991, 2.411, 22.528], [8.312, 9.161, 19.178], [2.018, 9.407, 22.738], [4.585, 2.391, 20.489], [4.544, 5.886, 20.461], [5.584, 5.994, 18.733], [9.744, 5.727, 20.469], [0.327, 7.639, 20.591], [3.484, 9.406, 24.135], [6.148, 0.663, 23.033], [7.264, 2.414, 22.736], [4.736, 5.912, 22.551], [6.148, 7.661, 23.033], [1.898, 6.132, 17.309], [4.779, 0.66, 24.508], [9.566, 7.583, 12.599], [7.594, 4.163, 24.552], [10.013, 9.604, 20.428], [5.886, 4.18, 20.904], [7.524, 7.35, 17.022], [7.261, 9.412, 22.738], [3.99, 1.048, 17.138], [3.484, 2.405, 24.135], [8.741, 2.411, 24.116], [10.033, 7.661, 24.482], [7.593, 0.664, 24.551], [9.989, 5.91, 22.528], [3.483, 5.906, 24.133], [4.736, 9.411, 22.552], [8.098, 6.42, 19.649], [2.09, 0.804, 18.267], [2.336, 7.655, 24.551], [8.661, 4.048, 20.712], [2.336, 4.156, 24.551], [4.779, 7.657, 24.508], [0.904, 0.656, 23.016], [5.925, 9.543, 18.133], [4.584, 9.666, 16.498], [0.904, 4.156, 23.013], [0.692, 4.135, 20.869], [2.336, 0.656, 24.556], [0.079, 5.766, 16.724], [8.741, 5.91, 24.115], [6.741, 7.166, 15.229], [8.321, 3.776, 12.602], [10.034, 4.158, 24.484], [2.808, 6.631, 19.754], [10.031, 0.661, 24.484], [4.779, 4.16, 24.509], [3.123, 1.249, 19.816], [4.737, 2.413, 22.552], [0.847, 9.759, 18.923], [3.484, 4.106, 20.348], [1.756, 7.854, 18.571], [7.984, 8.649, 14.76], [2.019, 2.405, 22.737], [6.704, 7.717, 19.002], [0.903, 7.657, 23.013], [8.74, 9.41, 24.116], [7.255, 0.521, 19.119], [7.263, 5.911, 22.736], [5.658, 0.336, 15.069], [0.539, 2.209, 18.656], [7.594, 7.661, 24.55], [6.148, 4.162, 23.034], [9.989, 9.411, 22.528], [8.318, 2.344, 18.828], [8.674, 0.658, 20.576], [3.022, 9.192, 17.82], [7.182, 4.342, 19.095], [2.835, 10.058, 15.281], [10.432, 7.717, 17.544], [5.82, 7.562, 20.825], [8.218, 3.799, 10.101], [9.095, 5.235, 11.513], [3.441, 0.965, 13.305], [5.489, 2.633, 18.579], [5.128, 3.391, 16.102], [9.4, 2.341, 16.821], [8.198, 0.475, 17.106], [9.055, 9.053, 16.597], [1.896, 4.39, 18.968], [0.034, 3.846, 16.091], [1.472, 6.919, 13.44], [7.014, 2.674, 11.206], [0.533, 0.434, 16.368], [7.679, 4.111, 16.907], [8.53, 9.644, 12.099], [2.921, 3.103, 17.621], [10.231, 5.108, 18.588], [6.018, 0.912, 20.694], [6.499, 9.284, 12.412]]}, "structure_after_r2SCAN": {"cell_angstrom": [10.5, 10.5, 30.0], "elements": "O Si Si Si O O O Si O O O O O O O Si O O Si Si O O Si O O Si O O Si O Si O Si O Si O O O Si O O O O O Si Si O O O Si O O O O Si O O Si O O O O O Si O Si O Si Si Si O O O O Hf O O O Hf Hf O Hf O Hf Hf O O Hf O O O O Hf O O O O Hf Hf O O O Hf O O Hf O O O O Hf O Hf Hf O O Hf Hf Hf O O O O O O O O O Hf O O Hf Hf Hf Hf O O O O Hf O O O O Eu O O O O Ce Ce O O Ce O Ce Eu O O Ce O O Ce O O O O", "tags": "00010101100101010011101101110001011110000001000010010101011110101100010112121211111222221212111212222222112122211212121121221211112122121122211111111111111111111111111", "positions_angstrom": [[7.743, 0.365, 5.778], [9.655, 6.299, 8.397], [7.18, 1.645, 6.653], [6.307, 1.592, 14.251], [1.966, 5.513, 5.98], [2.772, 3.976, 9.916], [10.245, 7.582, 7.612], [2.591, 9.295, 10.488], [1.993, 0.249, 11.076], [6.762, 8.245, 5.584], [7.498, 1.3, 8.231], [0.692, 2.692, 10.89], [8.402, 5.485, 7.746], [5.505, 7.53, 12.237], [0.429, 5.288, 8.318], [0.944, 10.713, 15.042], [3.124, 0.401, 7.004], [3.268, 7.054, 7.742], [1.947, 6.653, 12.083], [1.886, 3.735, 11.242], [6.87, 2.958, 15.004], [9.973, 4.476, 6.026], [4.879, 6.2, 11.503], [3.434, 6.093, 12.251], [5.882, 6.712, 7.571], [-0.206, 7.87, 13.944], [1.056, 1.172, 13.743], [7.277, 10.148, 10.313], [1.796, 0.036, 7.874], [5.55, 1.588, 6.454], [4.544, 6.226, 8.329], [1.898, 7.928, 11.078], [3.195, 3.532, 8.421], [9.293, 6.746, 9.896], [4.051, 3.033, 17.377], [6.207, 5.688, 14.87], [5.328, 2.147, 13.033], [1.057, 1.199, 8.769], [6.973, 10.341, 8.78], [4.412, 6.795, 5.444], [4.245, 4.676, 7.947], [9.366, 8.758, 5.592], [4.045, 2.17, 8.53], [5.799, 4.916, 11.707], [7.913, 9.271, 6.173], [8.308, 4.665, 6.349], [7.144, 5.593, 5.545], [2.264, 9.379, 8.92], [2.752, 3.104, 12.426], [2.872, 6.86, 6.165], [5.365, 10.351, 8.422], [4.665, 6.474, 9.916], [7.734, 9.245, 7.821], [4.203, 9.236, 10.682], [6.051, 6.814, 5.959], [7.7, 1.277, 13.401], [7.751, 3.126, 6.323], [4.882, 9.064, 12.168], [9.851, 0.448, 10.962], [4.764, 8.406, 15.733], [3.622, 9.54, 13.072], [1.903, 3.441, 7.409], [9.549, 6.99, 15.058], [0.908, 4.65, 6.886], [1.16, 5.242, 11.564], [6.281, 4.322, 15.709], [0.64, 10.018, 6.903], [0.274, 8.526, 6.412], [4.538, 0.976, 7.572], [0.692, 1.129, 10.404], [1.712, 7.989, 5.774], [0.104, 9.34, 14.609], [0.188, 1.249, 21.05], [1.572, 6.426, 22.801], [9.429, 2.893, 20.5], [9.546, 2.93, 22.595], [7.929, 9.697, 19.234], [1.573, 9.926, 22.804], [4.194, 2.929, 20.572], [4.131, 6.407, 20.533], [5.188, 6.548, 18.804], [9.332, 6.214, 20.566], [-0.077, 8.148, 20.587], [3.039, 9.925, 24.202], [5.703, 1.182, 23.1], [6.818, 2.933, 22.802], [4.291, 6.431, 22.618], [5.703, 8.18, 23.1], [1.411, 6.626, 17.48], [4.334, 1.179, 24.574], [9.328, 7.972, 12.633], [7.149, 4.682, 24.618], [9.604, 10.129, 20.508], [5.463, 4.689, 20.976], [7.221, 7.824, 17.106], [6.816, 9.931, 22.805], [3.678, 1.461, 17.186], [3.039, 2.924, 24.202], [8.296, 2.93, 24.182], [9.588, 8.18, 24.549], [7.148, 1.183, 24.617], [9.544, 6.429, 22.595], [3.038, 6.425, 24.2], [4.29, 9.93, 22.618], [7.714, 6.978, 19.776], [1.746, 1.274, 18.336], [1.891, 8.174, 24.618], [8.247, 4.558, 20.828], [1.891, 4.675, 24.618], [4.334, 8.176, 24.575], [0.459, 1.175, 23.083], [5.573, 10.023, 18.212], [4.226, 10.073, 16.65], [0.459, 4.675, 23.08], [0.266, 4.637, 20.928], [1.89, 1.175, 24.623], [-0.399, 6.282, 16.854], [8.296, 6.429, 24.182], [6.447, 7.629, 15.33], [8.334, 4.373, 12.968], [9.589, 4.677, 24.55], [2.44, 7.215, 19.869], [9.586, 1.18, 24.55], [4.334, 4.679, 24.576], [2.736, 1.773, 19.866], [4.292, 2.932, 22.619], [0.426, 10.285, 18.976], [3.102, 4.63, 20.327], [1.321, 8.365, 18.718], [7.706, 9.083, 14.8], [1.574, 2.924, 22.804], [6.319, 8.22, 19.123], [0.458, 8.176, 23.08], [8.295, 9.929, 24.182], [6.865, 1.053, 19.223], [6.818, 6.43, 22.803], [5.354, 0.689, 15.176], [0.143, 2.659, 18.705], [7.149, 8.18, 24.617], [5.703, 4.681, 23.101], [9.544, 9.93, 22.595], [7.951, 2.841, 18.917], [8.258, 1.168, 20.665], [2.618, 9.669, 17.912], [6.809, 4.867, 19.138], [2.52, 10.464, 15.342], [10.026, 8.228, 17.6], [5.425, 8.081, 20.901], [8.3, 4.091, 10.482], [9.197, 5.632, 11.672], [3.194, 1.167, 13.356], [5.086, 3.113, 18.655], [4.784, 3.862, 16.197], [9.089, 2.862, 16.934], [7.824, 1.009, 17.179], [8.69, 9.606, 16.716], [1.452, 4.795, 18.953], [-0.216, 4.35, 16.241], [1.138, 7.074, 13.429], [7.015, 3.17, 11.753], [0.139, 0.83, 16.321], [7.369, 4.54, 16.898], [8.268, 9.977, 12.211], [2.512, 3.452, 17.597], [9.648, 5.515, 18.636], [5.613, 1.444, 20.749], [6.141, 9.936, 12.589]]}, "run_times": ["melt and quench of 2 cells with the learned potential PET-MAD, 64 runs (167 atoms): 2,068 to 5,262 s each on 4 vCPUs (AMD EPYC, Intel Xeon).", "r²SCAN relaxation in VASP, 128 runs (167 atoms): 1,281 to 13,931 s each on 16 vCPUs (AMD EPYC, Intel Xeon).", "HSE06 single point in VASP, 4 runs (167 atoms): 1,666 to 3,541 s each on 16 vCPUs (AMD EPYC, Intel Xeon)."]}